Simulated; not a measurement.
{"formula": "Tl3Sc3TiSe8", "space_group": "R-3m", "property": "orbital make-up of the electronic states", "method": {"name": "r²SCAN+rVV10, with Löwdin's projections of the states", "program": "our DFT code", "known_error": "In our tests on 61 crystals, our DFT code and VASP agreed within 0.05 eV on a centre and 1 point on a share nine times in ten, but another choice of orbitals often changes a share by 10 to 60% of itself, and typically moves a centre by 0.1 eV, or by 0.3 for an early metal's d and 0.7 for a metal's p."}, "notes": ["Our DFT code projects the states on free atoms' orbitals, made orthogonal by Löwdin's method, and our own script averages over energy, so counts and shares are approximate.", "A shell's centre is the mean energy of the middle 80% of its filled states, over all its element's atoms, and its marks are the means around their 10% and 90% points. Its count includes its share of the bonds, so a formally empty shell has one too.", "Energies are from the valence-band top, and states are counted down to −17 eV. A shell may have gaps between its marks, so its centre is a mean and needn't be a level. Weight in a distant band can pull a mark far out, and the centre too.", "The shares of the highest filled and the lowest empty state are means over any states that are degenerate with them. Those within 0.3 eV can differ, since a flatter band nearby can outweigh that state.", "The rest of the states lies in shells that aren't named, such as most elements' outer s, or in no orbital, as between the atoms. Most metals' empty p shells aren't projected on, so their neighbours' counts and shares take in part of that weight.", "The d shell of Sc is wide enough to take in part of the neighbours' states, so its weight in the filled states can be too high.", "These states are calculated without spin–orbit coupling, which would split Se 4p and Tl 6p, and could mix or swap the make-up of the band edges.", "The remaining notes are on the crystal's structure and ground state.", "The ground state's two gaps alone don't show whether spin–orbit coupling has inverted the bands."], "caution": "The crystal's structure or ground state is in some doubt; see the notes after the results.", "values": {"filled_shells": {"Tl 6s": {"electrons_per_atom": 1.9, "centre_eV": -5.22, "lower_mark_eV": -6.9, "upper_mark_eV": -1.7}, "Tl 6p": {"electrons_per_atom": 1.0, "centre_eV": null, "lower_mark_eV": null, "upper_mark_eV": -2.3}, "Sc 3d": {"electrons_per_atom": 1.6, "centre_eV": null, "lower_mark_eV": null, "upper_mark_eV": -1.7}, "Ti 3d": {"electrons_per_atom": 2.5, "centre_eV": -3.16, "lower_mark_eV": null, "upper_mark_eV": -1.9}, "Se 4p": {"electrons_per_atom": 4.7, "centre_eV": -2.98, "lower_mark_eV": -4.8, "upper_mark_eV": -1.5}}, "shares_within_0.3_eV_of_the_valence_band_top_percent": {"Se 4p": 74, "Tl 6s": 19, "Ti 3d": 2, "Sc 3d": 2, "Tl 6p": 1, "the rest": 2}, "shares_within_0.3_eV_of_the_conduction_band_bottom_percent": {"Ti 3d": 72, "Sc 3d": 12, "Se 4p": 8, "Tl 6p": 3, "Tl 6s": 1, "the rest": 3}, "shares_of_the_highest_filled_state_percent": {"Se 4p": 78, "Tl 6s": 21, "the rest": 1}, "shares_of_the_lowest_empty_state_percent": {"Ti 3d": 68, "Sc 3d": 17, "Tl 6p": 9, "Se 4p": 2, "the rest": 4}}, "structure": {"cell": {"a": 7.687, "c": 23.179}, "sites": [["Tl", "9d", 0.5, 0, 0.5], ["Sc", "9e", 0.5, 0, 0], ["Ti", "3a", 0, 0, 0], ["Se", "6c", 0, 0, 0.2679], ["Se", "18h", 0.1607, 0.8393, 0.0641]], "relaxed_in": "r²SCAN+rVV10", "starting_structure": "a calculated one from the Alexandria database"}, "ground_state": {"method": "r²SCAN+rVV10", "program": "our DFT code", "energy_above_hull_meV_per_atom": 21, "magnetic_order": "none"}, "notes_on_the_results": {"notes": ["Part of Tl 6p lies far down, among the s bands, which pull its lower mark down to −13.3 eV, and can pull its centre too, which comes out at −5.74 eV, so neither is given as a value.", "Part of Sc 3d lies far down, among the s bands, which pull its lower mark down to −9.2 eV, and can pull its centre too, which comes out at −3.09 eV, so neither is given as a value.", "Part of Ti 3d lies far down, among the s bands, which pull its lower mark down to −6.8 eV, so that isn't given as a value.", "The remaining notes are on the crystal's structure and ground state.", "In r²SCAN+rVV10, a gap as narrow as this crystal's is often half the real one, or less."]}, "run_times": {"this_property": ["Our DFT code, r²SCAN+rVV10 single point with density of states (15 atoms, 5×5×5 k-mesh, 9×9×9 k-mesh for the density of states): 51 s on 16 vCPUs (Intel Xeon)."]}}